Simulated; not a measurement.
{"formula": "SrTiIr", "space_group": "P4/nmm", "property": "magnetic ground state among collinear orders", "method": {"name": "r²SCAN", "program": "dft", "known_error": "On metals with no moment on V to Ni or in an f shell in our tests, it told rightly whether a magnet has a net moment or is an antiferromagnet in 4 of 7, gave moments to 7 of 18 that have no magnetic order, and made weak magnets' moments several times too large. Its competing phases and elements may have used any of our builds. Put on one zero, their energies agreed within 0.13 meV per atom in nine of ten, but about one magnetic run in fifty ended in another state."}, "notes": ["The values leave out spin–orbit coupling."], "structure": {"origin_choice": 2, "cell": {"a": 4.267, "c": 8.517}, "sites": [["Sr", "2c", 0.25, 0.25, 0.3287], ["Ti", "2a", 0.75, 0.25, 0], ["Ir", "2c", 0.25, 0.25, 0.8419]], "relaxed_in": "r²SCAN", "starting_structure": "a calculated one from the Alexandria database"}, "values": {"magnetic_order": "none", "kind_of_order_is_decided_in_this_method": true, "net_moment_μB_per_formula_unit": 0.0}, "ground_state": {"method": "r²SCAN", "program": "dft", "energy_above_hull_meV_per_atom": 61}, "notes_on_the_results": {"notes": ["No lower state came from starting with parallel or opposed spins."]}}